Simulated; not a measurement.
{"formula": "Ag5BiS4", "space_group": "Pmmn", "property": "refractive index and optical absorption", "method": {"name": "r²SCAN by independent particles, moved to HSE06's gap, without excitons, local fields, phonons or spin–orbit coupling", "program": "dft", "known_error": "In our tests on 54 crystals with direct gaps over 1.2 eV, it missed the refractive index measured below the gap by 3% on average, while Abbe numbers were about a quarter too high, and absorption near the edge was often only half the measured."}, "notes": ["The onsets share the error of HSE06's gap. In our tests on 80 compounds of Cu or Ag, HSE06 missed the measured gap by 0.35 eV on average, and was usually too narrow.", "The remaining notes are on the crystal's structure and ground state.", "The ground state's band edges weren't searched for again with spin–orbit coupling, so its gap with that may be too wide. The ground state's two gaps alone don't show whether spin–orbit coupling has inverted the bands.", "r²SCAN puts Cu's and Ag's filled d levels too high, so such a compound's gap is typically 0.6 to 1.1 eV too narrow, and can close."], "caution": "Some of these results are doubtful; see the notes after them.", "structure": {"origin_choice": 2, "cell": {"a": 8.278, "b": 9.642, "c": 5.433}, "sites": [["Ag", "2a", 0.25, 0.25, 0.2425], ["Ag", "8g", 0.0666, 0.5402, 0.2577], ["Bi", "2b", 0.25, 0.75, 0.8455], ["S", "4e", 0.25, 0.0418, 0.9114], ["S", "4f", 0.5192, 0.25, 0.4769]], "relaxed_in": "r²SCAN", "starting_structure": "a calculated one from the Alexandria database"}, "values": {"refractive_index_at_long_wavelengths": 3.0, "electronic_permittivity": 9.01, "refractive_index_at_589_nm": 3.47, "refractive_index_at_589_nm_by_polarisation": {"along a": 3.58, "along b": 3.66, "along c": 3.18}, "birefringence_at_long_wavelengths": 0.244, "birefringence_at_589_nm": 0.478, "abbe_number": null, "onset_of_direct_absorption_at_1_per_μm_eV": 1.34, "onset_above_band_gap_eV": 0.56, "onset_of_direct_absorption_at_10_per_μm_eV": 2.21, "direct_absorption_at_589_nm_per_μm": 8.8, "efficiency_of_an_ideal_solar_cell_0.5_μm_thick_by_direct_absorption_percent": 16.3}, "ground_state": {"method": "r²SCAN", "program": "dft", "energy_above_hull_meV_per_atom": 60, "magnetic_order": "none"}, "notes_on_the_results": {"notes": ["Every transition is moved up by 0.56 eV, which makes the least direct gap 1.05 eV, as in HSE06. The band gap in HSE06 is 0.77 eV, and without phonons nothing is absorbed between the two.", "The transition across r²SCAN's least direct gap, at Γ, is forbidden or nearly so: its Kane energy 2|p|²/m is under 0.01 eV. The first transition at that point whose mean Kane energy is 1 eV or more lies 0.67 eV higher.", "Some polarisation reaches 1 per μm at 1.13 eV, and at 1.70 eV all of them do, a spread of 0.57 eV. By axis, it is first reached at 1.13 eV along a, 1.70 eV along b and 1.34 eV along c.", "Up to 8 eV, the mean ε₂, smoothed by 0.1 eV, has a peak of 10 at 4.0 eV.", "Light of 589 nm lies above the direct gap, so the index there is the real part of a complex one, which we haven't tested and which can change fast with the wavelength. The mean index rises by 0.0846 from 656 to 486 nm, for an Abbe number of 29.2, which doesn't count, since the crystal absorbs at or near those wavelengths.", "Sunlight (AM1.5G) offers 56.3 mA/cm² above the band gap of 0.77 eV, of which a film 500 nm thick on a mirror, with no reflection at its front, absorbs 36.8 by direct transitions. With only the radiative loss of a perfect absorber with that gap, a film's efficiency would be 16.3%. That is as uncertain as the absorption near the edge.", "The shift exceeds the gap that it corrects, so the strength of the absorption near the edge is uncertain. If p, d or f levels of Bi form a band edge, spin–orbit coupling mixes them, which can brighten a weak or forbidden transition, though not one that parity forbids, and can shrink the spread between polarisations.", "The remaining notes are on the crystal's structure and ground state.", "Another structure of this formula, one built by analogy in space group Cmc2_1, lies 42 meV per atom below the crystal."]}, "run_times": {"this_property": ["HSE06 single point with band energies (20 atoms, 54 k-points, bands at 3 k-points): 37 s on 32 vCPUs (AMD EPYC).", "HSE06 single point (20 atoms, 54 k-points): 40 s on 32 vCPUs (AMD EPYC).", "r²SCAN single point with independent-particle optics (20 atoms, 90 k-points, 45-point k-mesh for the optics, 216 bands, k·p interpolation between the k-points): 2.4 min on 4 vCPUs (AMD EPYC).", "r²SCAN single point with independent-particle optics (20 atoms, 90 k-points, 1 k-point for the optics, 25 empty bands): 50 s on 4 vCPUs (AMD EPYC).", "Together these used 54 vCPU-minutes."]}}